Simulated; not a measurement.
{"what": "the W 4f XPS line, atom by atom", "series": ["the W 4f line in this stack, by the atom's bonds and depth, with typical atoms of the commonest and the most unlike bondings", "the core lines of amorphous HfO₂ on monolayer MoS₂ and of stacks of the same bonding, by the sheet's metal"], "stack": "amorphous HfO₂ on monolayer WS₂", "model": "The clean cell has 198 atoms and is 12.7 × 11.0 Å in the plane. It repeats 6 Å of monolayer WS₂ and 13 Å of amorphous HfO₂, with no vacuum. The periodic stack alternates unstrained monolayer WS₂ with amorphous HfO₂, whose outermost O atoms are 11 Å apart, across van der Waals gaps. One S atom has a weak bond of 2.9 Å to an exposed Hf. The oxide's faces have 2.9 hydroxyl groups per nm². The oxide was melted and quenched alone, between flat walls, on the learned potential NEP89, and then annealed on the learned potential PET-MAD, while a restraint kept the film from polarising along the normal. This one was chosen from 8 that r²SCAN+rVV10 relaxed, by their energies, gaps, built-in fields and odd coordinations. It was made with Mo, of which W then replaced all. r²SCAN+rVV10 aged it by keeping whichever of 294 local disturbances lowered it without ordering the glass further, and relaxed its atoms and its period. It is one model of many possible local structures.", "method": "XPS binding energies by ΔSCF in VASP 6.6.1, with plane waves to 420 eV and PAW potentials, in the screened hybrid HSE06, the meta-GGA r²SCAN and the GGA PBEsol, each self-consistent. A binding energy is the total energy with one core electron taken from one atom, less the ground state's, with the atoms held. The valence electrons relax about the hole. The hole is spherical and has no spin, and the other core electrons are frozen, so there are no multiplets, spin–orbit splittings, satellites or widths. The structures were relaxed beforehand in our DFT code's HSE06 with D3(BJ). The runs have the one k-point (¼, ¼, ¼). The electron leaves the cell, and the hole's periodic images are removed by this study's own solution of Komsa and Pasquarello's model, with the layers' calculated optical permittivities. That leaves a lone hole at its nearest interface, with the thick layer on each side going on for ever, and with any layer of under 8.5 Å between them as it is. No layer has free carriers. That model has 0.9 Å of vacuum on each side of the monolayer, which best fitted the calculated potential about holes in such stacks. The PAW files are H, Hf_sv_GW, O, S_GW and W_sv_GW. VASP's warning from BRMIX comes once, as a charged cell's run starts from neutral atoms' densities, and is harmless there. Where mixing didn't settle, a run went on by direct minimisation, and any error from FEXCP is that first try's.", "known_errors": "Against measurements, this study's HSE06 values (r²SCAN's at metals) were off on average by 0.32 eV (28.4%) in 55 shifts of atoms at interfaces or defects (with the right sign in 50 of the 51 of 0.3 eV or more), 0.33 eV (12.1%) in 16 shifts between layers (with the right sign in 16 of the 16 of 0.3 eV or more) and 0.42 eV (42% of a typical shift of 1 eV) in 38 lines counted from another element's or from a metal's Fermi level. Our marks are 25% with nine right signs in ten for each of the first two groups, and 0.5 eV for the third. By those, the first misses. Without GeO₂'s values, whose miss led us to change Ge's PAW file, the first group was 0.29 eV (26.6%) off, and the first misses. 49 more measured values have no calculated one. A measured peak's assignment to a bonding is itself often inferred, and some were measured on another shell, as Ga's and Ge's 3d. Of the shifts in the first two groups, W's 3 were 0.08 eV (22%) off, too small. As a test of the frozen core, HSE06's shifts between gas molecules were set against all-electron ΔSCF in PySCF: W 4f was, in one shift, 0.20 eV (5%) too large. In r²SCAN, a cell of twice the area moved six shifts in three clean stacks by up to 0.04 eV (4% of a shift of 1 eV), and a 4 × 4 mesh of k-points by up to 0.01. A shift between two layers includes this model's interface dipole. Its error can only be judged from the band offsets, which have the functional's own error too.", "conventions": "A shift is positive where the binding energy is higher, and counts from a layer's mean line in the clean stack: W 4f from that of the monolayer WS₂. A mean line is that of the layer's regular inner atoms, with their mean initial state and the mean screening of up to three of them. A shift's initial-state part is that of the core's Kohn–Sham level in the ground state, and its final-state part is the rest, which comes from how the hole is screened. Each binding energy is calculated as a difference from the same line in a gas, and put on an absolute scale by the measured W 4f₇/₂ at 37.92 eV in W(CO)₆ (as given in Chen, Lawrence Berkeley Laboratory preprint LBL-11443, 1980). A shift uses no measured value. The valence edge of monolayer WS₂ is the lone sheet's, at the layer's middle in the clean stack, in each functional's own bands, and a crystal's includes spin–orbit coupling. Its distance from this cell's last filled level is our DFT code's, with r²SCAN's for PBEsol. A measurement from the Fermi level is higher by that level's height over the edge. An IAO charge is an atom's charge in our DFT code's intrinsic atomic orbitals, in HSE06, without the hole. Atoms keep their numbers in the clean stack. A depth counts from the plane that divides two layers, which an interface's own atoms can lie on either side of. Interface 1 is monolayer WS₂ under amorphous HfO₂. Interface 2 is monolayer WS₂ over amorphous HfO₂.", "mean_lines": [{"line": "W 4f", "layer": "monolayer WS₂", "inner_atoms": 16, "of_which_a_hole_counts_in_the_mean": 1, "shift_eV": "the zero", "W 4f₇/₂ binding energy from the valence edge of monolayer WS₂, eV": {"HSE06": 31.69, "r²SCAN": 31.62, "PBEsol": 31.61}, "standard_deviation_of_their_initial_state_shifts_in_PBEsol_eV": 0.04, "slope_of_the_layer's_initial_state_shifts_along_z_in_PBEsol_eV_per_nm": -0.07, "part of the line that is screening by the other layers, in the continuum model, eV": 0.11}], "atoms_with_a_hole": [{"atom": "W17", "place": "3.1 Å into the monolayer WS₂ from interface 1", "bonds_angstrom": {"S40": 2.39, "S18": 2.395, "S7": 2.4, "S8": 2.401, "S19": 2.404, "S39": 2.405}, "iao_charge": 0.42, "W 4f shift, eV": {"HSE06": 0.0, "r²SCAN": 0.0, "PBEsol": 0.0}, "parts_of_PBEsol's_shift_eV": {"initial_state": 0.0, "final_state": 0.0}}], "PBEsol's initial-state shifts of all the W atoms, with no hole": [{"layer": "monolayer WS₂", "bonded_to": "six S", "atoms": 16, "mean_eV": 0.0, "range_eV": [-0.06, 0.08]}], "median minutes for one hole on 32 CPUs, with each functional starting from the last one's orbitals": {"PBEsol": 5.3, "r²SCAN": 9.0, "HSE06": 54.0}, "run_times": ["single points of the ground state in VASP, in PBEsol, then r²SCAN, then HSE06 (198 atoms): 2,594 s on 32 vCPUs (AMD EPYC).", "single points with a core hole in VASP, in PBEsol, then r²SCAN, then HSE06 (198 atoms): 4,100 s on 32 vCPUs (AMD EPYC)."]}